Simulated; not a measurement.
{"formula": "CaAl12Si4O27", "space_group": "P-3", "property": "electric field gradients and quadrupole couplings", "method": {"name": "r²SCAN", "program": "dft", "known_error": "In our tests on 74 crystals, 83 quadrupole couplings of various elements lay typically 10% from the measured ones, and within 25% four times in five, though small ones can be far off."}, "notes": ["The gradients are for atoms at rest. Vzz is the tensor's principal value of largest size. A coupling is the size of eQVzz/h, for the isotope's tabulated quadrupole moment Q (Stone, IAEA, INDC(NDS)-0833, 2021). A site's number counts its element's sites in the structure's order.", "The remaining notes are on the crystal's structure and ground state.", "The measured crystal that matches it was made under high pressure, and may be only metastable at normal pressure.", "The gap in r²SCAN is typically 20 to 30% too narrow, by our tests."], "caution": "Some of these results are doubtful; see the notes after them.", "structure": {"cell": {"a": 7.232, "c": 8.61}, "sites": [["Ca", "1a", 0, 0, 0], ["Al", "6g", 0.0501, 0.2568, 0.3535], ["Al", "6g", 0.0859, 0.4532, 0.8652], ["Si", "2d", "1/3", "2/3", 0.1413], ["Si", "2d", "1/3", "2/3", 0.5535], ["O", "1b", 0, 0, 0.5], ["O", "2d", "1/3", "2/3", 0.7507], ["O", "6g", 0.045, 0.2252, 0.7587], ["O", "6g", 0.1039, 0.4918, 0.2383], ["O", "6g", 0.1551, 0.6984, 0.0008], ["O", "6g", 0.1648, 0.744, 0.5079]], "relaxed_in": "r²SCAN", "starting_structure": "a measured one from the Crystallography Open Database"}, "values": {"sites": {"Ca": {"Vzz_1e21_V_per_m2": -5.22, "asymmetry": 0.0, "isotope": "43Ca", "quadrupole_coupling_size_MHz": 5.15, "highest_NQR_line_MHz": 1.1}, "Al1": {"Vzz_1e21_V_per_m2": 1.25, "asymmetry": 0.86, "Vzz_axis": "at 14° to its shortest bond (to O)", "isotope": "27Al", "quadrupole_coupling_size_MHz": 4.44, "highest_NQR_line_MHz": 1.2}, "Al2": {"Vzz_1e21_V_per_m2": 2.04, "asymmetry": 0.93, "Vzz_axis": "towards a neighbouring O", "isotope": "27Al", "quadrupole_coupling_size_MHz": 7.23, "highest_NQR_line_MHz": 1.93}, "Si1": {"Vzz_1e21_V_per_m2": 0.97, "asymmetry": 0.0}, "Si2": {"Vzz_1e21_V_per_m2": 4.26, "asymmetry": 0.0}, "O1": {"Vzz_1e21_V_per_m2": 0.15, "asymmetry": 0.0, "isotope": "17O", "quadrupole_coupling_size_MHz": 0.093, "highest_NQR_line_MHz": 0.028}, "O2": {"Vzz_1e21_V_per_m2": 4.31, "asymmetry": 0.0, "isotope": "17O", "quadrupole_coupling_size_MHz": 2.67, "highest_NQR_line_MHz": 0.8}, "O3": {"Vzz_1e21_V_per_m2": -4.44, "asymmetry": 0.41, "isotope": "17O", "quadrupole_coupling_size_MHz": 2.75, "highest_NQR_line_MHz": 0.801}, "O4": {"Vzz_1e21_V_per_m2": -7.36, "asymmetry": 0.68, "isotope": "17O", "quadrupole_coupling_size_MHz": 4.55, "highest_NQR_line_MHz": 1.27}, "O5": {"Vzz_1e21_V_per_m2": -2.48, "asymmetry": 0.37, "isotope": "17O", "quadrupole_coupling_size_MHz": 1.53, "highest_NQR_line_MHz": 0.448}, "O6": {"Vzz_1e21_V_per_m2": -7.67, "asymmetry": 0.85, "isotope": "17O", "quadrupole_coupling_size_MHz": 4.75, "highest_NQR_line_MHz": 1.29}}}, "ground_state": {"method": "r²SCAN", "program": "dft", "energy_above_hull_meV_per_atom": 27, "magnetic_order": "none"}, "notes_on_the_results": {"notes": ["By Löwdin's projections, Al1's p orbital along the axis of Vzz holds 0.39 electrons, and the two across it 0.42 each on average; Al2's p orbital along the axis of Vzz holds 0.41 electrons, and the two across it 0.42 each on average. These counts move charge from anions to cations, so they compare only between sites with like neighbours, and to about 0.03 electron. In our tests an imbalance of under 0.2 electron followed the gradient poorly.", "Where the asymmetry is near 1, Vzz's sign and axis say little."]}, "run_times": {"this_property": ["r²SCAN single point with electric field gradients (44 atoms, 5×5×5 k-mesh): 8 s on 16 vCPUs (AMD EPYC).", "r²SCAN single point (44 atoms, 5×5×5 k-mesh): 12 s on 16 vCPUs (AMD EPYC).", "Together these used 5.3 vCPU-minutes."]}}